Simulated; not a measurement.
{"formula": "BaTiNiP2", "space_group": "I-4m2", "property": "effective masses", "method": {"name": "r²SCAN without spin–orbit coupling or phonons, as the bare bands' conductivity masses, averaged over each edge's carriers at 300 K", "program": "The DFT code and BoltzTraP2 26.3.1", "known_error": "Our tests don't cover masses that fail their checks, or that are from a gap under 0.1 eV."}, "notes": ["Carrier masses, by BoltzTraP2 on the DFT code's bands in r²SCAN without spin–orbit coupling, whose gap is 0.06 eV. They are averaged over the carriers in all of a band edge's valleys at 300 K, with one relaxation time. Below, k is in the reciprocal axes of the conventional cell. The figures in these notes are only a guide, and aren't given as values."], "caution": "Some of these results are doubtful; see the notes after them.", "values": {"electron_mass_mₑ": null, "hole_mass_mₑ": null}, "structure": {"cell": {"a": 3.934, "c": 13.05}, "sites": [["Ba", "2a", 0, 0, 0], ["Ti", "2c", 0, 0.5, 0.25], ["Ni", "2d", 0, 0.5, 0.75], ["P", "4e", 0, 0, 0.3516]], "relaxed_in": "r²SCAN", "starting_structure": "a calculated one from the Alexandria database"}, "ground_state": {"method": "r²SCAN", "program": "dft", "energy_above_hull_meV_per_atom": 8, "magnetic_order": "none"}, "notes_on_the_results": {"notes": ["Electrons, whose edge lies at a point near k = (0, 0, 0.33): 0.82 mₑ in the ab plane and 0.89 along c, with a harmonic mean of 0.84. Their density-of-states mass, with all bands and valleys, is 2.32 mₑ. At the edge's own wavevector, the next band lies 0.85 eV higher. Among the states within 0.1 eV of the edge, that vertical distance falls to about 0.29 eV.", "Holes, whose edge lies at the zone-boundary point k = (0, 0, 1): 0.96 mₑ in the ab plane and 2.68 along c, with a harmonic mean of 1.22. Their density-of-states mass, with all bands and valleys, is 3.10 mₑ. Two bands meet at the edge, to within 5 meV.", "With a gap under 0.1 eV the masses are unsure, since a slight error in the levels could close it, or change a light mass greatly.", "The remaining notes are on the crystal's structure and ground state.", "In r²SCAN, a gap as narrow as this crystal's is often half the real one, or less."]}, "run_times": {"this_property": ["r²SCAN single point with band energies, 7 runs (5 atoms, 400 k-points): from 9 s (bands at 2 k-points) to 22 s (bands at 320 k-points) on 4 vCPUs (AMD EPYC), summing to 99 s.", "BoltzTraP2, band interpolation and Boltzmann transport (5 atoms, 5 bands, 710 irreducible k-points): 47 s on 4 vCPUs (AMD EPYC).", "Together these used 9.7 vCPU-minutes."]}}